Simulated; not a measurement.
{"material": "amorphous Si₄₁Al₃₀La₂₉ oxynitride with 32% N", "nominal_atomic_percent": {"Al": 12.15, "La": 11.74, "N": 19.04, "O": 40.47, "Si": 16.6}, "how_its_cells_were_made": "The learned potential PET-MAD-S 1.6 cooled 6 melts of about 100 atoms (starting temperature 3700 to 4400 K) at 81 to 96 K/ps, with its pressure corrected to DFT's, to 45% of their starting temperature, and then to 300 K in a few ps. VASP, in r²SCAN+rVV10 without spin, then relaxed each glass's atoms and volume at 0 K. Springs kept the hot anions from pairing. So fast a quench leaves more disorder than a real glass has, and the composition may really crystallise or unmix.", "cells": 6, "density": {"method": "The volume that VASP's r²SCAN+rVV10 gave after the learned potential's quench.", "known_error": "It was 4% from the measured density (root mean square) in 45 oxide glasses and dense films.", "g_per_cm3": 4.14}, "thermal_conductivity": {"method": "Calculated by the harmonic theory of Allen and Feldman, in r²SCAN+rVV10 without spin, by our plane-wave PAW DFT code. That relaxed each cell's atoms again at its volume, to 0.003 eV/Å, and found its force constants by perturbation theory, at 500 eV and Γ. They were interpolated to 4×4×4 wavevectors, with the long-ranged forces of the Born charges. A mode's diffusivity sums its couplings to the others by the heat flux, and we gave that sum's delta function a Gaussian's standard deviation of 1.3 to 1.4 meV, which is four spacings of the lower half of the modes. The modes have Bose–Einstein statistics, and the structure is frozen at every temperature. Anharmonicity, the long free paths of sound waves, any electrons' heat and a film's interfaces are left out.", "known_error": "It usually reads low, and it failed its check on films. For about 55 bulk oxide glasses at room temperature, it gave a median 0.8 of the measured value, and 0.65 to 1.1 for eight in ten. About a quarter of those were measured as diffusivities, which we multiplied by our own heat capacities. For 19 oxide and nitride films the median was 0.8 too, but that range was 0.5 to 1.6, and it predicted the changes between one laboratory's films no better than assuming none. In–Zn and In–Ga–Zn oxides read 0.45 to 0.75, and no oxide of Hf or Zr could be checked. Other temperatures are nearly unchecked, and the cold values can be much lower still, as Si₃N₄'s was at 100 K.", "numerical_tests": "In tests on three to fourteen oxide cells each, other k-points, a higher cutoff or HSE06 moved the value at 300 K by under 2%. Twice the atoms moved Al₂O₃'s by 2%, and SiO₂'s by −1 ± 8%. VASP's force constants, with our own sum, agreed within 3% in two cells.", "cautions": ["Some of these results are doubtful; see the notes after them."], "at_300_k_w_per_m_k": 0.797, "its_standard_error_over_the_cells": 0.02, "by_cell_at_300_k_w_per_m_k": {"1": 0.838, "2": 0.746, "3": 0.838, "4": 0.767, "5": 0.772, "6": 0.822}, "thermal_diffusivity_at_300_k_mm2_per_s": 0.391, "by_temperature_w_per_m_k": {"100 K": 0.37, "150 K": 0.531, "200 K": 0.648, "250 K": 0.734, "300 K": 0.797, "400 K": 0.881, "500 K": 0.93, "600 K": 0.961}, "notes_on_the_results": {"cautions": ["In cell 6, some interpolated modes away from Γ are imaginary, and are left out."]}}, "minimum_thermal_conductivity": {"method": "Cahill and Pohl's formula, for comparison, with the speeds of sound from Voigt's averages of VASP's r²SCAN+rVV10 elastic constants. For those a learned potential proposed how the ions follow a strain.", "known_error": "For about 75 oxides and nitrides, the value at 300 K was a median 1.0 times the measured one, and 0.7 to 1.6 for eight in ten. Such cells' Young's moduli average about a fifth under the measured ones, so the speeds are probably a tenth low.", "longitudinal_and_transverse_speeds_km_per_s": [5.87, 3.14], "at_300_k_w_per_m_k": 1.0, "at_high_temperature_w_per_m_k": 1.2}, "thermodynamics": {"method": "Our harmonic sums over the same r²SCAN+rVV10 modes of our DFT code, at constant volume.", "known_error": "They weren't checked against measurements. They leave out anharmonicity, expansion, the glass transition and the configurational entropy.", "heat_capacity_j_per_g_k": {"100 K": 0.188, "150 K": 0.288, "200 K": 0.371, "250 K": 0.439, "300 K": 0.493, "400 K": 0.571, "500 K": 0.621, "600 K": 0.653}, "vibrational_entropy_at_300_k_j_per_k_and_mole_of_atoms": 16.6, "zero_point_energy_mev_per_atom": 87.4}, "vibrations": {"method": "Our sums over the same harmonic r²SCAN+rVV10 modes and Allen–Feldman diffusivities of our DFT code, with the cells pooled. A participation ratio is 1 where all atoms share a mode's energy equally.", "known_error": "They weren't checked against measurements. In four cells of various glasses, VASP's wavenumbers agreed within about 5 cm⁻¹ (root mean square). So small a cell describes the lowest band poorly, and overstates a localised mode's participation ratio.", "columns": ["per cent of the modes", "their mean diffusivity in mm²/s", "per cent of the conductivity at 300 K", "their mean participation ratio at Γ", "per cent of the infrared intensity at Γ, by the Born charges of every cell"], "by_wavenumber_per_cm": {"0 to 100": [7.9, 0.583, 17.5, 0.13, 1.1], "100 to 200": [14.2, 0.44, 23.1, 0.33, 5.4], "200 to 300": [13.2, 0.433, 19.6, 0.44, 5.3], "300 to 400": [13.0, 0.418, 16.7, 0.43, 7.2], "400 to 500": [11.6, 0.353, 10.9, 0.42, 9.8], "500 to 600": [8.2, 0.272, 5.0, 0.35, 7.9], "600 to 700": [7.5, 0.218, 3.0, 0.27, 9.3], "700 to 800": [6.0, 0.155, 1.4, 0.17, 11.5], "800 to 900": [6.8, 0.154, 1.2, 0.14, 18.2], "900 to 1000": [7.2, 0.191, 1.2, 0.16, 15.5], "1000 to 1100": [3.6, 0.16, 0.4, 0.09, 6.4], "1100 to 1200": [1.0, 0.083, 0.0, 0.03, 2.4]}}, "dielectric_response": {"method": "Perturbation theory in r²SCAN+rVV10 by our DFT code, on a shifted 2×2×2 mesh, with the ions' part from the harmonic modes at Γ. One soft mode can dominate that part in a cell, so these are medians over every cell.", "known_error": "These weren't themselves checked against measurements. In 356 oxide cells both constants were a median 2% above those of a method in VASP, whose static constant erred by about 25% against measured oxides. That one was 1.6 to 1.8 times too high for five of nine films with much La or Zr, and only 0.4 to 0.6 of the four highest measured constants, those of Nb₂O₅, SrTa₂O₆, LaLuO₃ and a bismuth borate.", "electronic_dielectric_constant": 3.62, "static_dielectric_constant": 13.5, "mean_born_charges_e": {"Al": 2.68, "La": 4.01, "N": -2.42, "O": -2.1, "Si": 3.11}}, "run_times": ["r²SCAN+rVV10 relaxation, perturbation theory with a field and Allen–Feldman sums in our DFT code, 6 runs (99 to 101 atoms): 428 to 643 s each on 16 vCPUs (AMD EPYC)."]}